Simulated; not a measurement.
{"film": "amorphous In–W–Zn oxide (In:W:Zn = 3:1:2)", "defect": "one added H", "series": "Added H atoms in amorphous In–W–Zn oxide (In:W:Zn = 3:1:2), from site to site", "method": "Plane-wave PAW DFT in our DFT code, at the one k-point (¼, ¼, ¼) and at the film's own fixed lattice. r²SCAN found the structures, with the middle of a smooth cutoff at 330 eV in the searches and then at 540 eV. HSE06, DD-PBE0 and HISS are single points at those structures, at 510 eV. DD-PBE0 has 1/ε∞ = 0.254 of exact exchange, by the film's calculated ε∞, and HISS is a double range-separated hybrid. An even number of electrons was relaxed without spin, and then tested for a lower magnetic state in r²SCAN, but in the hybrids' single points only at saddles with a narrow gap, and where W has about a fifth or more of r²SCAN's highest filled level. \"HSE06, relaxed\" is no single point, but has each structure converged again in HSE06. At each charge DFT relaxed starting structures about the site, and for a full shell that stayed there a learned potential proposed more. The lowest form at the site was taken, which needn't be the lowest in the cell. Where hops were searched, it then settled, step by step, into any lower minimum that it reaches with its electrons kept, either over less than 0.2 eV or, if that minimum is no hop away, by a way no higher than its lowest hop. Values are for the settled form unless they say otherwise. No search was made for single electrons on one or two W ions, which r²SCAN may not hold. H was searched throughout one sphere, of radius 3.5 Å about an O, so its forms lie at different places. At +1 it's a hydroxyl. At −1 it was searched as H⁻ on metal, and separately as a hydroxyl beside two electrons that metals trap within 4.2 Å of the H, and a level takes the lower of those in each method unless it says otherwise. That second search mostly began by drawing two metals together as the O between them made way, or by making room for a lone pair on any Sn, Sb or Ge. It had no learned potential, hops or settling, so how fast its form arises is unknown, and charge 0 wasn't started from it. A hop moves an O or H by over 1.5 Å to another site, or changes what an H is bonded to. It keeps any trapped electrons at every minimum and saddle on its way, and in r²SCAN has a barrier back of at least 0.15 eV. Its barrier is r²SCAN's highest saddle over the start, with no zero-point energy or correction for images. Where it has several, those within 0.1 eV of that one were tested too, and some lower ones, as where its prefactor is large. Its rate adds the waiting time over any of them that lengthens the wait by a quarter or more in some method. An untested one may still be the slowest. A rate is along that one way, and counts no time in any minimum but the start. A hop's end may fall further. A single hop may be undone, so these aren't the activation energies of diffusion. Climbing-image nudged elastic bands (NEBs) ran towards the likeliest neighbouring minima. A saddle was sought at each hump, and any that converged was relaxed down both sides, until saddles, or NEBs with no hump, joined the two ends, or a few rounds had run. The lowest hops found are given, with each sort of end in turn. Rates are from harmonic transition-state theory with quantum modes and no thermal expansion, times Skodje and Truhlar's tunnelling factor for a parabolic barrier. A prefactor is one saddle's rate divided by exp(−barrier/kT), so it includes the zero-point energy, which the barrier leaves out. Every method's rate has r²SCAN's prefactor, in which any other mode within 15 cm⁻¹ of zero counts as 15. The modes are the whole cell's, at the lower cutoff. Structures and charges are r²SCAN's. A metal counts as bonded to O and to H within 2.65 and 2.45 Å for In, 2.55 and 2.25 Å for W and 2.5 and 2.25 Å for Zn. A bond to O is broken or made if it passes that by 0.15 Å on both sides. Coordinates are in Å from the O, the vacant site, the H or the middle of two H.", "film's_making": "The film is modelled by 6 cubic and periodic cells of 155 atoms, with no surface and no hydrogen of their own. They're fully oxidised (In at +3, W at +6, Zn at +2), so no cation dopes them, and they have no carriers. A learned potential cooled each from a melt, at 30 K/ps from 1,900 to 700 K, at no pressure. Its cations began mixed at random, and cells so small can't show whether they would separate. r²SCAN relaxed the cells to zero pressure, though a cube keeps a shear stress, mostly of 1 to 2 GPa, and aged them: it put a vacancy (neutral, and +2) or a proton at each O, or a hydride beside each metal atom, relaxed, undid that and relaxed again, and kept forms that were over 0.04 eV lower with no O–O or metal–metal bond. A wider search can still find lower ones. A sputtered or ALD film isn't made so, and its structure may differ.", "known_errors": "A random sample of defects was repeated, across some tens of amorphous oxides of In or Sn with various other cations. At the same structures, 55 r²SCAN barriers differed in VASP by 0.04 eV (root mean square; 5% of their mean). Against the RPA at the same structures, 227 barriers differed by 14% of their mean in r²SCAN, 8% in HSE06, 7% in DD-PBE0 and 18% in HISS (root mean squares). On average r²SCAN's were 7% lower, and HISS's 7% higher. The following tests are of the same methods in amorphous In–Ga–Zn oxides, and not in this film. At 34 sites r²SCAN's search was repeated with twice the effort and another seed. Of their 50 lowest barriers, 37 stayed within 0.05 eV. The rest moved by a median of 24%, and three several-fold, mostly as the defect began in another form. At the full cutoff and with opposite finite differences, 12 hops' r²SCAN prefactors moved by 0.08 of a decade (root mean square; 20%), but the harmonic approximation itself wasn't tested. Converged again in cells eight times as large, in r²SCAN at the lower cutoff, 61 barriers moved by 0.10 eV (root mean square; 12% of their mean), and most where the defect rearranges the film widely. Nine more had saddles whose filled level lay over r²SCAN's conduction edge or within 0.3 eV of it, and at least four of those ionised. Even with their electrons kept at the defect, the nine fell by 25% on average (17% in HSE06 at those structures), and two by over 75%. ", "lab_check": "Nothing that this method gives for defects in this film has been checked against measurements. Against six measured amorphous oxides with Sn or Mg, HSE06's gaps were on average 31% too narrow, and HISS's and DD-PBE0's 12 and 15% off (root mean squares). What follows is of the same method in oxides of In, Ga and Zn alone. We found no measurement of single hops in a film, or of H⁻'s, so only H⁺'s long-range diffusion was tested. For H⁺ in crystalline In₂O₃, HSE06's diffusivity at 450 °C was 6 times the measured one, within our bar of 30 times, but its activation energy was 44% (0.21 eV) too high, which misses our bar of 25%. In amorphous InGaZnO₄, HSE06's diffusivity (a geometric mean of eight cells) was off from four measured ones by a factor of 12 (from the logarithms' root mean square), within the bar of 30, being about 12 times too low at 100 °C and 19 times too high at 400. Its activation energy was 54% (0.44 eV) over the slope through those four, which misses the bar of 25%, and the other methods' were 46 to 68% over. The search was widened after the first comparison, in which HSE06 had a factor of 14 and 61%. The four are from one study, by way of a later paper's figure, of films rich in H whose ratio we took to be 1:1:1, and don't lie on one line: deuterium's slope up to 200 °C is 0.89 eV, and H's from 300 °C is 1.29. In crystalline ZnO, where we set no bar as measured slopes disagree, HSE06's diffusivity at 300 °C was about 85 times two measured ones, which traps may lower. Models of films' anneals and transistors' drift that were built on like calculations have missed their tests against measurements.", "cell": {"atoms": "In30 W10 Zn20 O95", "side_Å": 12.55, "film's_density_g/cm³": 6.67}, "site": "cell 6, site 67, an O that was chosen at random, apart from its cell's others, but its defect then led to a lower form of the cell, in which it needn't be a typical one", "charges": [{"charge": "+1", "start": {"hydrogen_is": "a hydroxyl", "hydrogen": [{"nearest_O_Å": 0.998, "next_O_Å": 1.69, "between_those_O_Å": 2.68, "nearest_O's_metals": "In at 2.12 Å (6 O), In at 2.21 Å (6 O), In at 2.33 Å (6 O)", "Bader_charge_e": 0.62}]}, "search": "19 relaxations at neighbouring places, 35 NEBs and 43 saddles", "hops": [{"hop": "the proton moves to another O", "saddles_on_the_way": 2, "at_the_highest": "H turns on its O", "H_moves_Å": [3.63], "film's_change": {"furthest_move": "Zn by 0.61 Å", "move_over_0.5_Å": "1 Zn", "bonds_broken": "3 In–O", "bonds_made": "1 In–O"}, "saddle": {"its_unstable_mode_moves_most": "H", "hydrogen": [{"nearest_O_Å": 0.966, "next_O_Å": 2.2, "between_those_O_Å": 3.05, "nearest_O's_metals": "In at 2.05 Å (4 O), In at 2.12 Å (6 O)", "Bader_charge_e": 0.57}], "atoms_within_3.5_Å_of_the_moving_H_xyz": "H 0.00 0.00 0.00; O 0.17 -0.37 -0.87; O -1.45 0.30 1.62; In 0.50 -0.23 2.24; In -0.73 1.23 -1.93; O 1.61 1.30 1.32; In 2.12 -0.80 -1.36; O -2.49 -0.61 -1.24; O 2.19 -1.28 1.41; O 0.78 2.53 -1.46; O -2.20 2.06 -0.69", "imaginary_wavenumber_cm⁻¹": 419}, "end": {"hydrogen_is": "a hydroxyl", "hydrogen": [{"nearest_O_Å": 0.987, "next_O_Å": 1.76, "between_those_O_Å": 2.75, "nearest_O's_metals": "In at 2.09 Å (4 O), In at 2.19 Å (6 O), In at 2.49 Å (6 O)", "Bader_charge_e": 0.62}]}, "end_over_the_start_eV": {"r²SCAN": 0.38, "HSE06": 0.34, "DD-PBE0": 0.35, "HISS": 0.33}, "barrier_eV": {"r²SCAN": 1.08, "HSE06": 1.07, "DD-PBE0": 1.07, "HISS": 1.1, "HSE06, relaxed": 1.09}, "barrier's_range_across_methods": {"eV": 0.04, "percent_of_their_mean": 4}, "zero-point_change_eV": -0.03, "rates": {"100 °C": {"prefactor_THz": 36.0, "log10_of_the_rate_per_second": {"r²SCAN": -1.0, "HSE06": -0.8, "DD-PBE0": -0.9, "HISS": -1.4, "HSE06, relaxed": -1.2}, "range_in_decades": 0.5, "H's_rate_over_D's": 1.4}, "250 °C": {"prefactor_THz": 36.0, "log10_of_the_rate_per_second": {"r²SCAN": 3.2, "HSE06": 3.3, "DD-PBE0": 3.3, "HISS": 2.9, "HSE06, relaxed": 3.0}, "range_in_decades": 0.4, "H's_rate_over_D's": 1.3}, "400 °C": {"prefactor_THz": 37.0, "log10_of_the_rate_per_second": {"r²SCAN": 5.5, "HSE06": 5.6, "DD-PBE0": 5.6, "HISS": 5.3, "HSE06, relaxed": 5.4}, "range_in_decades": 0.3, "H's_rate_over_D's": 1.3}}, "notes": ["At the end, relaxing in HSE06 led to another structure, with a move of 0.8 Å, so that has no value."]}, {"hop": "the proton moves to another O", "saddles_on_the_way": 1, "H_moves_Å": [3.17], "film's_change": {"furthest_move": "O by 0.46 Å"}, "saddle": {"its_unstable_mode_moves_most": "H", "hydrogen": [{"nearest_O_Å": 1.211, "next_O_Å": 1.26, "between_those_O_Å": 2.47, "nearest_O's_metals": "Zn at 1.95 Å (4 O), W at 2.03 Å (6 O), In at 2.44 Å (6 O)", "Bader_charge_e": 0.61}], "atoms_within_3.5_Å_of_the_moving_H_xyz": "H 0.00 0.00 0.00; O 0.07 0.26 -1.18; O -0.20 -0.23 1.22; In -2.32 -0.18 0.48; O 1.97 -1.50 -0.21; Zn 1.95 -0.07 -1.58; O -1.66 -1.79 -0.60; O 0.02 2.62 0.27; Zn 1.71 -0.97 1.80; W -0.30 2.23 -1.49; In 0.22 -2.79 -0.26; In -0.12 1.59 2.36; O -2.16 1.68 -0.98; O -2.19 1.54 1.75; O 1.93 0.97 2.48; O 0.59 -2.77 1.96; O 1.45 2.38 -2.07; In -0.44 -0.61 -3.40", "imaginary_wavenumber_cm⁻¹": 1028}, "end": {"hydrogen_is": "a hydroxyl", "hydrogen": [{"nearest_O_Å": 0.982, "next_O_Å": 1.89, "between_those_O_Å": 2.82, "nearest_O's_metals": "In at 2.17 Å (6 O), Zn at 2.22 Å (6 O), In at 2.32 Å (6 O), In at 2.47 Å (5 O)", "Bader_charge_e": 0.61}]}, "end_over_the_start_eV": {"r²SCAN": 0.88, "HSE06": 0.85, "DD-PBE0": 0.85, "HISS": 0.8, "HSE06, relaxed": 0.89}, "barrier_eV": {"r²SCAN": 1.19, "HSE06": 1.19, "DD-PBE0": 1.2, "HISS": 1.22, "HSE06, relaxed": 1.23}, "barrier's_range_across_methods": {"eV": 0.04, "percent_of_their_mean": 3}, "zero-point_change_eV": -0.12, "rates": {"100 °C": {"prefactor_THz": 410.0, "log10_of_the_rate_per_second": {"r²SCAN": -1.4, "HSE06": -1.5, "DD-PBE0": -1.6, "HISS": -1.9, "HSE06, relaxed": -2.0}, "range_in_decades": 0.5, "H's_rate_over_D's": 4.8}, "250 °C": {"prefactor_THz": 110.0, "log10_of_the_rate_per_second": {"r²SCAN": 2.6, "HSE06": 2.6, "DD-PBE0": 2.5, "HISS": 2.3, "HSE06, relaxed": 2.2}, "range_in_decades": 0.4, "H's_rate_over_D's": 2.9}, "400 °C": {"prefactor_THz": 62.0, "log10_of_the_rate_per_second": {"r²SCAN": 4.9, "HSE06": 4.8, "DD-PBE0": 4.8, "HISS": 4.6, "HSE06, relaxed": 4.6}, "range_in_decades": 0.3, "H's_rate_over_D's": 2.3}}}, {"hop": "the proton moves to another O", "saddles_on_the_way": 3, "H_moves_Å": [3.82], "film's_change": {"furthest_move": "O by 0.97 Å", "move_over_0.5_Å": "2 O and 1 In", "bonds_broken": "4 In–O", "bonds_made": "1 In–O"}, "saddle": {"its_unstable_mode_moves_most": "H", "hydrogen": [{"nearest_O_Å": 1.21, "next_O_Å": 1.23, "between_those_O_Å": 2.43, "nearest_O's_metals": "In at 2.08 Å (5 O), In at 2.16 Å (6 O), In at 2.21 Å (6 O)", "Bader_charge_e": 0.61}], "atoms_within_3.5_Å_of_the_moving_H_xyz": "H 0.00 0.00 0.00; O 0.70 -0.10 0.98; O -0.79 0.34 -0.89; In -1.08 1.03 1.63; In 0.78 0.34 -2.24; O 0.17 2.51 0.93; In 2.08 1.56 0.96; O -0.23 -2.80 0.50; In 0.81 -1.85 2.11; O 1.96 1.79 -1.32; O -2.00 -0.89 2.16; O 1.11 -1.60 -2.39; Zn -0.06 -2.77 -1.44; In -2.05 1.92 -1.48; Zn -2.09 -2.42 0.73; O -2.99 1.52 0.93", "imaginary_wavenumber_cm⁻¹": 924}, "end": {"hydrogen_is": "a hydroxyl", "hydrogen": [{"nearest_O_Å": 0.974, "next_O_Å": 2.24, "between_those_O_Å": 2.75, "nearest_O's_metals": "In at 2.11 Å (5 O), In at 2.20 Å (6 O), In at 2.33 Å (6 O)", "Bader_charge_e": 0.59}]}, "end_over_the_start_eV": {"r²SCAN": 0.7, "HSE06": 0.68, "DD-PBE0": 0.67, "HISS": 0.63}, "barrier_eV": {"r²SCAN": 1.19, "HSE06": 1.25, "DD-PBE0": 1.26, "HISS": 1.38, "HSE06, relaxed": 1.29}, "barrier's_range_across_methods": {"eV": 0.19, "percent_of_their_mean": 15}, "zero-point_change_eV": -0.15, "other_saddles_that_slow_it": [{"over_r²SCAN's_highest_eV": {"r²SCAN": -0.13, "HSE06": -0.15, "DD-PBE0": -0.16, "HISS": -0.22}, "imaginary_wavenumber_cm⁻¹": 317, "zero-point_change_eV": -0.03, "prefactor_THz": {"100 °C": 8.6, "250 °C": 8.4, "400 °C": 8.5}}], "rates": {"100 °C": {"prefactor_THz": 1400.0, "log10_of_the_rate_per_second": {"r²SCAN": -1.6, "HSE06": -2.2, "DD-PBE0": -2.2, "HISS": -3.6, "HSE06, relaxed": -2.6}, "range_in_decades": 2.0, "H's_rate_over_D's": 1.7}, "250 °C": {"prefactor_THz": 460.0, "log10_of_the_rate_per_second": {"r²SCAN": 2.5, "HSE06": 2.1, "DD-PBE0": 2.1, "HISS": 1.2, "HSE06, relaxed": 1.8}, "range_in_decades": 1.3, "H's_rate_over_D's": 1.5}, "400 °C": {"prefactor_THz": 260.0, "log10_of_the_rate_per_second": {"r²SCAN": 4.8, "HSE06": 4.5, "DD-PBE0": 4.5, "HISS": 3.9, "HSE06, relaxed": 4.3}, "range_in_decades": 1.0, "H's_rate_over_D's": 1.4}}, "notes": ["At the end, relaxing in HSE06 led to another structure, with a move of 0.8 Å, so that has no value.", "Its rates, and H's over D's (in r²SCAN), count the other saddle given too, while the barrier and the prefactor beside them are those of r²SCAN's highest alone. A height over it is from single points at both saddles, as the search left them, with spin tested only at a narrow gap. Relaxed HSE06 takes HSE06's."]}]}, {"charge": "−1", "start": {"hydrogen_is": "H on metal", "hydrogen": [{"nearest_O_Å": 2.73, "its_metals": "In at 1.91 Å (5 O), In at 2.28 Å (5 O)", "Bader_charge_e": -0.5}]}, "search": "40 relaxations at neighbouring places, 24 NEBs and 31 saddles", "hops": [{"hop": "H moves among the metals", "saddles_on_the_way": 2, "H_moves_Å": [3.44], "film's_change": {"furthest_move": "O by 2.39 Å", "move_over_0.5_Å": "3 O, 1 Zn and 1 In", "bonds_broken": "4 In–O and 4 Zn–O", "bonds_made": "4 In–O and 4 Zn–O"}, "saddle": {"its_unstable_mode_moves_most": "H", "hydrogen": [{"nearest_O_Å": 2.21, "its_metals": "Zn at 1.64 Å (4 O), In at 2.26 Å (6 O)", "Bader_charge_e": -0.45}], "atoms_within_3.5_Å_of_the_moving_H_xyz": "H 0.00 0.00 0.00; Zn 1.20 0.73 -0.85; O -1.56 -1.51 -0.40; In -1.76 0.48 -1.33; O -0.16 2.27 -0.64; In -0.51 1.97 1.39; O 1.64 -1.13 -1.50; O -2.21 0.81 0.87; O -0.01 0.23 2.59; In -1.54 -1.10 1.85; O 1.96 1.63 0.99; In 0.07 -2.45 -1.28; In 2.17 -0.14 2.26; O -0.92 -0.84 -3.03", "imaginary_wavenumber_cm⁻¹": 181}, "end": {"hydrogen_is": "H on metal", "hydrogen": [{"nearest_O_Å": 2.409, "its_metals": "Zn at 1.55 Å (3 O), In at 1.98 Å (5 O)", "Bader_charge_e": -0.44}]}, "end_over_the_start_eV": {"r²SCAN": 0.13, "HSE06": 0.18, "DD-PBE0": 0.19, "HISS": 0.29, "HSE06, relaxed": 0.16}, "barrier_eV": {"r²SCAN": 1.13, "HSE06": 1.1, "DD-PBE0": 1.11, "HISS": 1.22, "HSE06, relaxed": 1.11}, "barrier's_range_across_methods": {"eV": 0.11, "percent_of_their_mean": 10}, "zero-point_change_eV": -0.01, "rates": {"100 °C": {"prefactor_THz": 10.0, "log10_of_the_rate_per_second": {"r²SCAN": -2.2, "HSE06": -1.9, "DD-PBE0": -2.0, "HISS": -3.4, "HSE06, relaxed": -2.0}, "range_in_decades": 1.5, "H's_rate_over_D's": 0.8}, "250 °C": {"prefactor_THz": 12.0, "log10_of_the_rate_per_second": {"r²SCAN": 2.2, "HSE06": 2.4, "DD-PBE0": 2.4, "HISS": 1.3, "HSE06, relaxed": 2.4}, "range_in_decades": 1.1, "H's_rate_over_D's": 0.9}, "400 °C": {"prefactor_THz": 13.0, "log10_of_the_rate_per_second": {"r²SCAN": 4.7, "HSE06": 4.8, "DD-PBE0": 4.8, "HISS": 4.0, "HSE06, relaxed": 4.8}, "range_in_decades": 0.8, "H's_rate_over_D's": 1.0}}}, {"hop": "from H on metal to a hydroxyl", "saddles_on_the_way": 1, "H_moves_Å": [2.14], "film's_change": {"furthest_move": "Zn by 1.11 Å", "move_over_0.5_Å": "1 Zn, 1 In and 6 O", "bonds_broken": "4 In–O and 2 Zn–O", "bonds_made": "3 In–O and 3 Zn–O"}, "saddle": {"its_unstable_mode_moves_most": "H", "hydrogen": [{"nearest_O_Å": 1.446, "next_O_Å": 2.47, "between_those_O_Å": 2.88, "nearest_O's_metals": "Zn at 1.95 Å (4 O), In at 2.19 Å (7 O), In at 2.35 Å (5 O), In at 2.64 Å (6 O)", "its_metals": "In at 1.93 Å (4 O), In at 2.18 Å (5 O)", "Bader_charge_e": -0.08}], "atoms_within_3.5_Å_of_the_moving_H_xyz": "H 0.00 0.00 0.00; O -0.27 1.05 0.95; In -0.79 -1.54 -0.86; In -0.24 1.74 -1.29; O -1.25 -1.62 1.39; Zn 1.27 0.57 2.05; O -1.79 0.64 -2.11; In -1.97 0.51 2.23; O 2.79 0.93 0.89; O -3.10 0.80 0.34; In 3.15 -0.59 -0.50; O 2.50 1.15 -1.74; O 0.61 3.34 -0.31; O 1.05 -0.96 3.12", "imaginary_wavenumber_cm⁻¹": 1213}, "end": {"hydrogen_is": "a hydroxyl", "hydrogen": [{"nearest_O_Å": 0.973, "next_O_Å": 2.47, "between_those_O_Å": 2.89, "nearest_O's_metals": "Zn at 1.99 Å (4 O), In at 2.14 Å (7 O), In at 2.38 Å (6 O)", "Bader_charge_e": 0.52}], "trapped_electrons": {"of_the_highest_filled_level": "In with 4 O has 15% (and gains 0.65 e), In with 4 O has 13% (and gains 0.50 e)", "closest_of_those_metals": "In–In at 2.95 Å, against 3.26 in the perfect film"}}, "end_over_the_start_eV": {"r²SCAN": 0.09, "HSE06": -0.12, "DD-PBE0": -0.11, "HISS": -0.14, "HSE06, relaxed": -0.1}, "barrier_eV": {"r²SCAN": 1.32, "HSE06": 1.28, "DD-PBE0": 1.29, "HISS": 1.39, "HSE06, relaxed": 1.29}, "barrier's_range_across_methods": {"eV": 0.11, "percent_of_their_mean": 8}, "zero-point_change_eV": 0.0, "rates": {"100 °C": {"prefactor_THz": 24.0, "log10_of_the_rate_per_second": {"r²SCAN": -4.5, "HSE06": -3.9, "DD-PBE0": -4.1, "HISS": -5.3, "HSE06, relaxed": -4.0}, "range_in_decades": 1.4, "H's_rate_over_D's": 2.7}, "250 °C": {"prefactor_THz": 14.0, "log10_of_the_rate_per_second": {"r²SCAN": 0.4, "HSE06": 0.8, "DD-PBE0": 0.7, "HISS": -0.2, "HSE06, relaxed": 0.7}, "range_in_decades": 1.0, "H's_rate_over_D's": 1.8}, "400 °C": {"prefactor_THz": 11.0, "log10_of_the_rate_per_second": {"r²SCAN": 3.2, "HSE06": 3.5, "DD-PBE0": 3.4, "HISS": 2.7, "HSE06, relaxed": 3.4}, "range_in_decades": 0.8, "H's_rate_over_D's": 1.6}}}]}], "note_on_the_runs": "A run of rough relaxations has up to four, with the time of all and the steps of the longest.", "run_times": ["rough r²SCAN relaxations of a search, in our DFT code, 16 runs (156 atoms): 418 to 3,754 s each on 4 vCPUs (AMD EPYC, AMD EPYC 9755, Intel Xeon).", "rough r²SCAN bands, with their saddles and descents, in our DFT code, 59 runs (156 atoms): 138 to 9,605 s each on 4 vCPUs (AMD EPYC, AMD EPYC 9755, Intel Xeon).", "r²SCAN saddle search and single point, in our DFT code, 5 runs (156 atoms): 224 to 678 s each on 8 vCPUs (AMD EPYC, Intel Xeon).", "single points in HSE06, DD-PBE0, HISS, with the search for lower states, in our DFT code, 4 runs (156 atoms): 904 to 2,387 s each on 16 vCPUs (AMD EPYC, Intel Xeon).", "HSE06 saddle search and single point, in our DFT code, 4 runs (156 atoms): 30 to 50 s each on one H100.", "r²SCAN relaxation and single point, in our DFT code, 5 runs (156 atoms): 206 to 260 s each on 8 vCPUs (AMD EPYC).", "single points in HSE06, DD-PBE0, HISS, with the search for lower states, in our DFT code, 6 runs (156 atoms): 42 to 63 s each on one H100.", "HSE06 relaxation and single point, in our DFT code, 3 runs (156 atoms): 24 to 49 s each on one H100.", "the whole cell's rough r²SCAN force constants, by finite differences, in our DFT code, 8 runs (156 atoms): 154 to 212 s each on one H100.", "HSE06 relaxation and single point, in our DFT code, 2 runs (156 atoms): 779 to 883 s each on 16 vCPUs (AMD EPYC 9755, Intel Xeon).", "HSE06 saddle search and single point, in our DFT code (156 atoms): 813 s on 16 vCPUs (AMD EPYC).", "single points in r²SCAN, HSE06, DD-PBE0, HISS, with the search for lower states, in our DFT code, 2 runs (156 atoms): 49 to 55 s each on one H100."]}